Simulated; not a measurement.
{"formula": "HfMo2O8", "space_group": "P-31c", "property": "point defect", "of": {"defect": "O vacancy", "site": ["O", "12i", 0.1634, 0.4966, 0.1307]}, "method": {"name": "DD-RSH-CAM supercell at one k-point, with the atoms held where r²SCAN+rVV10 left them after a search in PBEsol, and corrected for its size", "program": "VASP 6.6.1, with our DFT code for the band gap and the permittivities, and pydefect 0.10.1 for the correction", "known_error": "Seven anion vacancies' levels were 0.2 eV from measured ones on average."}, "notes": ["The remaining notes are on the crystal's structure and ground state.", "A real form can lie above another if it is made at high pressure or temperature. DFT can also misrank two forms, as r²SCAN puts rutile above anatase, and hcp Co above bcc.", "In a wide-gap oxide of Ti, V, Nb, Ta, Mo or W, the gap in r²SCAN+rVV10 is typically 0 to 15% below the measured edge of absorption, by our tests."], "caution": "Some of these results are doubtful; see the notes after them.", "structure": {"cell": {"a": 10.069, "c": 11.401}, "sites": [["Hf", "2b", 0, 0, 0], ["Hf", "4f", "1/3", "2/3", 0.0296], ["Mo", "12i", 0.0166, 0.3429, 0.6529], ["O", "12i", 0.0052, 0.1693, 0.1047], ["O", "12i", 0.0514, 0.3643, 0.8001], ["O", "12i", 0.1634, 0.4966, 0.1307], ["O", "12i", 0.1618, 0.5008, 0.5721]], "relaxed_in": "r²SCAN+rVV10", "starting_structure": "a calculated one from the Materials Project"}, "values": {"host_band_gap_eV": 6.24, "stable_charges": [2, 1, 0], "further_charges_may_be_stable": true, "transition_levels": [{"charges": "+2/+1", "above_valence_band_eV": 4.51, "below_conduction_band_eV": 1.73}, {"charges": "+1/0", "above_valence_band_eV": 5.71, "below_conduction_band_eV": 0.53}]}, "ground_state": {"method": "r²SCAN+rVV10", "program": "our DFT code", "energy_above_hull_meV_per_atom": 22, "magnetic_order": "none"}, "notes_on_the_results": {"notes": ["Charges from +2 to 0 were calculated, in a supercell of 66 atoms whose images lie 10.1 Å apart. There, at one mean-value k-point, away from Γ, VASP relaxed eight defect structures with PBEsol, and then, with r²SCAN+rVV10, the best at each charge that the defect held. A relaxation stops, often at its first step in the second functional, once it is predicted to gain under 4 meV more in the first or 8 meV in the second, and that gain is counted. One that runs out of steps may have up to 50 meV left. The size correction (after Kumagai and Oba) uses a static permittivity of 7.2 to 13.3 by axis. Of two sites it is on the one that is lowest at a charge of +2, by 0.86 eV in PBEsol. Its other charges were started only there, and on another site its levels may differ. Of the four sites that O has, only three were calculated.", "VASP then ran DD-RSH-CAM on four of the defect's structures and on the perfect cell, with the atoms held. Those are the states that were stable in r²SCAN or might become so, and the hybrid hasn't tested any other charge. The valence-band top is the perfect cell's highest level, moved by r²SCAN's step from its k-point to the true top, and the gap of 6.2 eV is DD-RSH-CAM's by our DFT code. These values leave out spin–orbit coupling, which narrows the ground state's gap by 0.07 eV. DD-RSH-CAM's share of exact exchange falls from 100% at short range to 26% at long range, which is the inverse of the crystal's electronic permittivity, and is half way between at 0.4 Å. Where a band edge is made of d levels whose shell isn't full, DD-RSH-CAM's gap can be far too wide: by 1 to 3 eV in the monoxides from MnO to NiO (Liu et al., 2020, J. Phys.: Condens. Matter 32, 015502). In our tests it is 0.7 eV too wide in TiO₂, whose shell is empty, and in LiCoO₂, whose cobalt has no moment, it is 6.5 eV where HSE06 gives 4.2.", "As the Fermi level rises through the gap, the defect's charge goes from +2 to +1, then 0. (+2/+1) lies 4.51 eV above the valence-band top and 1.73 eV below the conduction-band bottom. (+1/0) lies 5.71 eV above the valence-band top and 0.53 eV below the conduction-band bottom. No negative state was found to be stable in the gap.", "Counting from the valence-band top, the study from r²SCAN+rVV10's energies, in HSE06's gap of 4.7 eV, has (+2/+1) at 3.16 eV; (+1/0) not settled. That puts (+2/+1) 1.51 eV below HSE06's conduction-band bottom. That study's energy at a charge of +1 isn't plain r²SCAN's, whose self-interaction tends to spread a carrier. The trapped electron's energy is taken from its orbital, as calculated in the same structure without that carrier.", "At a charge of +2, its nearest Mo (at first 1.78 Å away) moves about 0.85 Å outwards, and its nearest Hf (at first 2.06 Å away) moves about 0.3 Å outwards. At a charge of +1, with one unpaired electron and 80% of the atoms' spin on one Mo, its nearest Mo (at first 1.78 Å away) moves about 0.85 Å outwards, and its nearest Hf (at first 2.06 Å away) moves about 0.3 Å outwards. At a charge of 0, its nearest Mo (at first 1.78 Å away) moves about 0.3 Å inwards, and its nearest Hf (at first 2.06 Å away) moves about 0.05 Å inwards.", "At a charge of +1, DD-RSH-CAM leaves a force of 2.6 eV/Å, net of any in the perfect cell, on an atom, so that state might gain up to some tenths of an eV by relaxing. With self-interaction taken out, the study in r²SCAN traps an electron 1.51 eV from the conduction-band bottom, at a charge of +1. Methods can differ by half an eV or more on such a carrier, even on one structure.", "It didn't settle on every site, so a lower one may have been missed. No run was made at a negative charge, since the search stops where PBEsol shows no level of the defect's own for more electrons, so such a state isn't ruled out.", "The remaining notes are on the crystal's structure and ground state.", "The crystal lies 22 meV per atom above another structure of this formula, one from the Materials Project in space group C2/c."]}, "run_times": {"this_property": ["Our DFT code, r²SCAN DFPT permittivity and Born charges with their ground state (66 atoms, 12 k-points, further k-points of its own for the field's response): 2.4 min on 16 vCPUs (AMD EPYC).", "Our DFT code, RPA@r²SCAN dielectric matrix at one q-point with its ground state (66 atoms, 1 k-point, 4,176 empty bands, 100 eV screening cutoff): 7.0 min on 16 vCPUs (AMD EPYC).", "Our DFT code, DD-RSH-CAM single point (66 atoms, 2×2×2 k-mesh): 5.3 min on 32 vCPUs (AMD EPYC).", "Our DFT code, DD-RSH-CAM's screened stand-in single point with band energies (66 atoms, 2×2×2 k-mesh, bands at 1 k-point): 6.4 min on 32 vCPUs (AMD EPYC).", "Our DFT code, r²SCAN single point (66 atoms, 12 k-points): 25 s on 4 vCPUs (AMD EPYC).", "Our DFT code, r²SCAN single point (66 atoms, 4×4×4 k-mesh): 26 s on 16 vCPUs (AMD EPYC).", "Our DFT code, r²SCAN single point with band energies, 3 runs (66 atoms): from 20 s (12 k-points, bands at 10 k-points) to 33 s (12 k-points, bands at 13 k-points) on 16 vCPUs (AMD EPYC), summing to 75 s.", "Our DFT code, HSE06 single point with band energies (66 atoms, 2×2×2 k-mesh, bands at 1 k-point): 5.0 min on 32 vCPUs (AMD EPYC).", "Our DFT code, r²SCAN DFPT Γ-point phonons, permittivity and Born charges with their ground state (66 atoms, 12 k-points, further k-points of its own for the field's response): 7.9 min on 16 vCPUs (AMD EPYC).", "pydefect, finite-size charge corrections, 17 runs: 2 to 5 s each on 4 vCPUs, summing to 46 s.", "Its runs, timed or not, include those on the perfect crystal, and the semilocal search for the defect's structures."]}}